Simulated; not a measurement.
{"step": "SiH3N(CH3)2* → SiH2N(CH3)2* + H*", "covered_by": "iPr-dad*, 1 in the cell, or 0.7 a nm²", "abbreviations": {"iPr-dad": "1,4-diisopropyl-1,4-diazabutadiene, C8H16N2"}, "face": "CoSi₂(111)", "about": "Part of a network of reactions for the thermal atomic layer deposition of CoSi2 on itself. The slab was cut from the crystal at rev-vdW-DF2's lattice (a = 5.349 Å), and is 10.7 Å thick, with its lowest 50% of atoms held and Si outermost. In rev-vdW-DF2 it had the lowest surface energy of 18 endings of 9 low-index faces that aren't polar, each in its smallest cell, at chemical potentials midway between those of the film's equilibria with its two neighbouring solids. In rev-vdW-DF2's tests of this slab with Cl, CO and an adatom, a finer k-mesh than the energies' moved an energy of adsorption by up to 0.02 eV (1.6%), a wider cell (where the site was the same) by 0.01 eV (1.2%), and more held layers by 0.09 eV (7.5%), where the percentages are of those energies' mean size.", "method": "Plane-wave PAW DFT in our DFT code. rev-vdW-DF2 made the structures and vibrations, from starts that learned potentials proposed, and r²SCAN+rVV10, optB88-vdW and RPBE are single points on those structures. optB88-vdW is close kin to rev-vdW-DF2, so their agreement shows little. RPBE has no dispersion, so it binds large fragments too weakly, to the slab and to each other. A star marks what is adsorbed. Energies are electronic, with no zero-point energy unless they say so. PET-MAD ran with D3 dispersion. The slab is Co48Si96, with its lowest 72 atoms held, in a cell of 1.49 nm² by 27.5 Å, with a dipole correction. Its k-mesh is 2×2 shifted for structures and 3×3 shifted for energies, which are extrapolated from a Gaussian smearing of 0.2 eV. Each energy had a search for lower electronic states. rev-vdW-DF2's also tested for a magnet, and the other methods have spin only where it found one. In a bond or a structure the slab's atoms are marked (s) and the layer's (l), and z is from the slab's highest atom under the layer alone. Atoms count as bonded within 1.22 times the sum of their covalent radii plus 0.1 Å, and hollows of different stacking aren't told apart. Wavenumbers are with the slab held still, so by the reduced mass the stretch of a bond to one of its atoms is too low, by up to about half where that atom is much the lighter. The layer is held still too, so the stretch of a heavy atom's bond to one of its light atoms can be several times too low. The layer's copies are spectators, and whatever the equation names is added to them. Every structure has that same count, which stay whole on the slab but are arranged anew, and its energy is taken against the layer alone, as its own search arranged it, which needn't be the lowest way. What is added can squeeze the spectators into the rest of a small cell, which can cost more than on a wide face at this coverage. Only a metal atom that is added, bare or in a complex, may bond to spectators, and not if one of its ligands is their like. Any other bond to one counts as another species, and so as another step. Whether such a layer would form, or last at a process's temperature, isn't tested here. Each reactant and product is at its lowest found, in a cell of its own with the whole layer. But SiH3N(CH3)2* was sought by landing the free molecule, so a lower form may lie behind a barrier. A path may pass through such a form, and the values still count from the given one.", "the_layer_alone_in_rev-vdW-DF2": {"copies_by_their_bonds": {"N to 1 Co and 1 Si (×2)": 1}}, "search": "The learned potential PET-MAD began 18 scans and 40 guesses with the bonds half made, tried tops in 112 further arrangements of the spectators, and refined the lowest. DFT tried 3 of its lowest paths, and a lower one may exist. Moves between sites, of the spectators too, are taken to be faster than the step.", "known_errors": ["Against 15 barriers of small molecules on Ru, Rh, Ir and NiAl, derived from measurements (three are those of functionals that match molecular beams, one of them RPBE), the mean absolute error was 0.41 eV (46% of the mean size) in rev-vdW-DF2, 0.50 (55%) in r²SCAN+rVV10, 0.35 (39%) in optB88-vdW and 0.16 (18%) in RPBE. On average rev-vdW-DF2 put the 7 from the gas 0.56 eV (77%) too low, the 5 splittings on the surface 0.29 eV (31%) too low and the 3 recombinations 0.28 eV (22%) too high. In rev-vdW-DF2, 29 differences between them of over 0.2 eV (0.87 on average) were 58% off, and 86% had the right sign. So rev-vdW-DF2 missed our pass mark (0.2 eV and 25%, with differences under 50% off and 85% right in sign). RPBE met it. Trends between faces are barely tested. No measured case had a halogen, a precursor or a large ligand, or was on Mo or a silicide.", "That check is of clean faces. Among spectators only two values were checked, water's binding among O on Ru and CO's barrier to burning among O on Rh (with 0.44 of a layer, against the measured 0.5), and the mean absolute error was 0.18 eV (20% of the mean size) in rev-vdW-DF2, 0.33 (37%) in r²SCAN+rVV10, 0.18 (21%) in optB88-vdW and 0.27 (30%) in RPBE. These are too few for a pass.", "A lower arrangement may exist. A fragment that is no step's reactant has seldom had such a start.", "Of 161 random states and tops on covered faces, a search twice as long from another seed found one lower by over 0.1 eV for 29 (18%), by 1.12 eV at most, and only a higher one for 25. It found one for 1 of the 2 that had none.", "In 14 random cases with no spin in the narrower cells, VASP's r²SCAN+rVV10 gave the saddles' heights over their two ends within 0.008 eV of this program's on average (1.0% of their mean size), and 0.04 eV at worst."], "outcome": "The top is a saddle that was converged on DFT's forces, with a negative curvature along its mode. DFT relaxations from its two sides gave the structures before and after it. Those could stop at 0.05 eV/Å, so either may be a shelf and no true minimum. The saddle's mode hardly changes the reacting Si–H distance, so it's mainly another motion, such as a turn, a slide or an approach to the slab.", "top_above_the_reactants_eV": {"covered": {"rev-vdW-DF2": 0.53, "r²SCAN+rVV10": 0.52, "optB88-vdW": 0.54, "RPBE": 0.48, "range": "0.06 eV, 12% of their mean size (0.02 eV without RPBE)"}, "clean": {"rev-vdW-DF2": 0.42, "r²SCAN+rVV10": 0.33, "optB88-vdW": 0.49, "RPBE": 0.5}}, "top_above_the_free_molecule_eV": {"covered": {"rev-vdW-DF2": -0.41, "r²SCAN+rVV10": -0.53, "optB88-vdW": -0.47, "RPBE": 0.75, "range": "1.28 eV, 237% of their mean size (0.12 eV without RPBE)", "signs": "differ, but only by RPBE's"}, "clean": {"rev-vdW-DF2": -0.58, "r²SCAN+rVV10": -0.82, "optB88-vdW": -0.54, "RPBE": 0.57}}, "rise_of_the_top_from_the_clean_face_eV": {"rev-vdW-DF2": 0.17, "r²SCAN+rVV10": 0.29, "optB88-vdW": 0.07, "RPBE": 0.18, "range": "0.22 eV, 124% of their mean size (0.22 eV without RPBE)", "signs": "agree"}, "rates": {"about": "By transition-state theory, at kT/h over the highest in free energy of the top and the two sides, with no tunnelling, diffusion or count of equivalent paths. Where two fragments meet, a constant is per site, and is to be multiplied by both coverages. The adsorbate's atoms vibrate harmonically on a rigid slab, with imaginary modes and those under 50 cm⁻¹ raised to that, which understates the entropy of what is loosely bound. They leave out the layer's own vibrations and the entropy of its arrangements. The products apart have no energy here, so no rise to them is counted.", "°C": [200, 300, 400], "forward": {"rev-vdW-DF2_zero_point_change_to_the_top_eV": -0.04, "rev-vdW-DF2_prefactor_over_the_top_at_300_°C_per_s": "2.6e+12", "log10_rate_constant_per_s": {"rev-vdW-DF2": [7.3, 8.2, 8.8], "r²SCAN+rVV10": [7.4, 8.3, 8.9], "optB88-vdW": [7.1, 8.1, 8.7], "RPBE": [7.8, 8.6, 9.2], "range": [0.7, 0.5, 0.5], "range_without_RPBE": [0.3, 0.2, 0.2]}}, "from_the_gas": {"about": "Of an ideal gas that is trapped at every collision, and then either leaves or takes this step, on 15 sites a nm². It assumes a free way to where the path begins, which may be a ready hole in the layer, so the real chance may be orders of magnitude lower.", "collisions_per_site_and_s_at_10_Pa": [9300.0, 8500.0, 7800.0], "log10_chance_per_collision_if_the_way_in_is_free": {"rev-vdW-DF2": [-1.8, -2.4, -2.8], "r²SCAN+rVV10": [-0.6, -1.4, -1.9], "optB88-vdW": [-1.2, -1.9, -2.4], "RPBE": [-14.1, -12.6, -11.5], "range": [13.5, 11.2, 9.6], "range_without_RPBE": [1.2, 1.0, 0.9]}}}, "in_rev-vdW-DF2": {"apart": {"SiH3N(CH3)2*": "N to 1 Si", "H*": "H to 1 Co and 1 Si"}, "along_the_path": {"before": {"eV_against_the_top_on_the_structures_mesh": -0.47, "parting_Si10–H11_Å": 1.48, "bonded": "N to 1 Si"}, "top": {"eV_against_the_top_on_the_structures_mesh": 0.0, "parting_Si10–H11_Å": 1.52, "bonded": "N to 1 Si"}, "after": {"eV_against_the_top_on_the_structures_mesh": -1.04, "parting_Si10–H11_Å": 2.1, "bonded": "N to 1 Si; Si to 1 Co and 2 Si; H to 1 Co and 1 Si"}}, "at_the_top": {"bonds_to_the_slab_Å": {"N5–Si(s)": [2.08]}, "own_bonds_Å": {"C1–N5": 1.49, "N5–C6": 1.49, "N5–Si10": 1.81, "Si10–H11": 1.52, "Si10–H12": 1.48, "Si10–H13": 1.5}, "bader_charge_e": -0.07, "bader_charges_e": {"C1": 0.27, "N5": -1.5, "C6": 0.27, "Si10": 2.64}, "work_function_eV": {"the_layer_alone": 4.18, "with_it": 3.67}, "wavenumbers_cm-1": "246i 79 94 100 162 206 235 244 284 310 335 403 582 626 637 746 800 888 901 1009 1077 1105 1147 1216 1381 1406 1419 1425 1439 1446 1829 2086 2205 2918 2920 2986 2993 3019 3031", "to_the_nearest_spectators_Å": ["H9–H(l) 2.31"], "structure_Å": "C1 0.00 0.00 2.73; H2 -0.03 -0.10 3.82; H3 -0.88 0.55 2.37; H4 0.90 0.56 2.44; N5 0.04 -1.34 2.09; C6 1.22 -2.10 2.60; H7 1.14 -2.22 3.70; H8 1.27 -3.09 2.12; H9 2.13 -1.54 2.35; Si10 -1.46 -2.32 2.35; H11 -1.25 -3.55 1.48; H12 -2.62 -1.45 2.04; H13 -1.46 -2.71 3.81; Si(s) 0.05 -1.23 0.02; H(l) 4.12 -2.72 2.48"}}, "notes": ["Some of the clean face's values are from a cell of another width.", "On the clean face, the saddle's mode hardly changes the reacting Si–H distance, so it's mainly another motion, such as a turn, a slide or an approach to the slab.", "In RPBE the reactant lies above the free molecule at this structure, so barriers and rates from that state mean little there."], "doubts": ["The barrier to getting through the layer from the gas has no estimate here, and may be what limits this step.", "Some of these results are doubtful; see the notes after them."], "notes_on_the_results": {"doubts": ["On PET-MAD 7 of 56 starts of SiH3N(CH3)2* broke up, so it may split where it reaches the slab, as most of those starts put it in a ready hole in the layer. Its state is only the lowest that stayed whole."]}, "run_times": ["a search for a fragment's layers with the learned potential PET-MAD (274 atoms): 5,647 s on 16 vCPUs (AMD EPYC).", "anneals by molecular dynamics, and relaxations with a learned potential, and not DFT (170 atoms): 119 s on one shared H100.", "relaxations with a learned potential, and not DFT (170 atoms): 2 s on one shared H100.", "rev-vdW-DF2 relaxation of a slab in our DFT code, 5 runs (170 atoms): 358 to 687 s each on 16 vCPUs (AMD EPYC).", "rev-vdW-DF2 single point on a slab in our DFT code, with a search for lower electronic states, 4 runs (170 to 183 atoms): 102 to 1,217 s each on 16 vCPUs (AMD EPYC, Intel Xeon).", "a search for a fragment's poses with the learned potential PET-MAD (157 atoms): 1,300 s on 16 vCPUs (Intel Xeon).", "a search for a step's saddles with the learned potential PET-MAD, 2 runs (157 to 183 atoms): 2,338 to 4,841 s each on 16 vCPUs (AMD EPYC, Intel Xeon).", "a search for a fragment's poses among spectators with the learned potential PET-MAD (183 atoms): 954 s on 16 vCPUs (Intel Xeon).", "rev-vdW-DF2 search for a saddle and its ends in our DFT code, with the learned potential PET-MAD choosing the steps (183 atoms): 1,464 s on 16 vCPUs (AMD EPYC).", "r²SCAN+rVV10 single point on a slab in our DFT code, with a search for lower electronic states, 2 runs (170 to 183 atoms): 268 to 453 s each on 16 vCPUs (AMD EPYC, Intel Xeon).", "optB88-vdW single point on a slab in our DFT code, with a search for lower electronic states, 2 runs (170 to 183 atoms): 130 to 239 s each on 16 vCPUs (AMD EPYC, Intel Xeon).", "RPBE single point on a slab in our DFT code, with a search for lower electronic states, 2 runs (170 to 183 atoms): 61 to 204 s each on 16 vCPUs (AMD EPYC, Intel Xeon).", "rev-vdW-DF2 force constants of an adsorbate by finite differences in our DFT code, 3 runs (183 atoms): 604 to 746 s each on 16 vCPUs (AMD EPYC)."]}